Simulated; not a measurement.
{"formula": "LiPb2InO6", "space_group": "R3", "property": "spin–orbit splittings at the band edges", "method": {"name": "r²SCAN with spin–orbit coupling", "program": "dft", "known_error": "In our tests on 11 semiconductors with no atom heavier than tellurium, r²SCAN's split-off energies were typically 5% under the measured ones (in Carrier and Wei, arXiv:cond-mat/0403409), while its gaps are usually too narrow, and its spin splittings have had only one test against measurement (Sakano et al., arXiv:1205.3005)."}, "notes": ["The bands, and so the gap, were made self-consistent with spin–orbit coupling, with no atom moved.", "Coordinates of k are in the reciprocal axes of the conventional cell.", "The remaining notes are on the crystal's structure and ground state.", "The gap of an oxide of Zn, Cd, In or tetravalent Sn in r²SCAN is often half the real one."], "caution": "Some of these results are doubtful; see the notes after them.", "values": {"r²SCAN_gap_without_the_coupling_eV": 0.93, "r²SCAN_gap_with_the_coupling_eV": 0.94, "valence_top_at": "near k = (0.2, 0.2, 0.06)", "conduction_bottom_at": "Γ", "valence_spin_splitting_meV": 10, "conduction_spin_splitting_meV": 0, "conduction_spin_splitting_coefficient_α_eV_Å": 0.06}, "structure": {"cell": {"a": 5.512, "c": 14.606}, "sites": [["Li", "3a", 0, 0, 0], ["Pb", "3a", 0, 0, 0.2182], ["Pb", "3a", 0, 0, 0.7169], ["In", "3a", 0, 0, 0.5046], ["O", "9b", 0.002, 0.2965, 0.6102], ["O", "9b", 0.0018, 0.7018, 0.1117]], "relaxed_in": "r²SCAN", "starting_structure": "a calculated one from the Alexandria database"}, "ground_state": {"method": "r²SCAN", "program": "dft", "energy_above_hull_meV_per_atom": 10, "magnetic_order": "none"}, "notes_on_the_results": {"notes": ["r²SCAN's gap with the coupling, 0.94 eV, is well under HSE06's with spin–orbit coupling, 1.64, which can make the spin splittings many times too large.", "Without the coupling, neither edge is a threefold level that lies clear of the other bands, so no split-off energy is given.", "Spins at the valence edge: the band's two branches lie 10 meV apart. The edge is a valley away from the k-points at which time reversal makes them meet, so it has no linear coefficient. Of such points the band comes nearest to the edge at the zone-boundary point k = (0.5, 0, 0.5), 43 meV lower, near which its branches part by 2αk, with α of 0.06 eV Å roughly along [3 2 −1], under 0.05 roughly along [1 3 1], and next to nothing at right angles to both.", "Spins at the conduction edge: the band's two branches lie within 1 meV of each other. Near Γ they part by 2αk, with a linear coefficient α of 0.06 eV Å across [0 0 1] and next to nothing along it. The spins circle round the point at right angles to k, in Rashba's pattern. Their component along any one axis makes up at most 50% of their squared length, with each direction of k weighted by its splitting squared. Rashba's pattern makes up 98% of the spins' squared length, with the same weights."]}, "run_times": {"this_property": ["r²SCAN+SOC single point with band energies (10 atoms, 5×5×5 k-mesh, with a search for the band edges over many further k-points): 16 s on 16 vCPUs (Intel Xeon)."]}}